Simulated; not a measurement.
{"formula": "MgWF6", "space_group": "R-3", "property": "magnetocrystalline anisotropy and orbital moments", "method": {"name": "r²SCAN with spin–orbit coupling, in the projected form, by second variation, and then self-consistently", "program": "dft", "known_error": "Our tests hardly cover such a crystal, and so don't give its error. r²SCAN has no unique form for spins that can tilt. On 60 random magnets with small cells, in the DFT code but with older PAW data and coarser k-meshes, the spin–orbit part in its multicollinear form, which we trust less, differed from the projected form's by a median of 21%, and had the other sign for 6."}, "notes": ["These values belong to the calculated collinear order, which may well not be the real one, and another order would have others.", "With 4d and 5d ions we have set three insulators against measurements, whose sizes are uncertain by a factor of two or three. For SrRu₂O₆ and NaOsO₃ r²SCAN gave the measured easy axis, but a smaller size, by up to about five times, or fifteen with canting left out. For (NH₄)₂ReF₆, with rubidium standing in for its ammonium, it gave about twice the size that a powder's susceptibility suggests, and the other sign.", "The anisotropy is for 0 K, and includes the dipolar energy. We haven't tested the orbital moments against measurements.", "The remaining notes are on the crystal's structure and ground state.", "The gap in r²SCAN+U may be too narrow, but a U on Mo or W can also open a gap in a crystal that is really a metal.", "The magnetic orders were compared without spin–orbit coupling, which is strong on W, and can change which is lowest.", "r²SCAN+U can choose the wrong magnetic order, or give one to a crystal that really has none."], "caution": "Some of these results are doubtful; see the notes after them.", "structure": {"cell": {"a": 5.142, "c": 14.021}, "sites": [["Mg", "3a", 0, 0, 0], ["W", "3b", 0, 0, 0.5], ["F", "18f", 0.003, 0.3874, 0.2512]], "relaxed_in": "r²SCAN+U (U = 3 eV on W)", "starting_structure": "a calculated one from the Materials Project"}, "values": {"anisotropy_constant_MJ_per_m3": -46.5, "anisotropy_energy_meV_per_magnetic_atom": -31, "easy_plane_at_right_angles_to": "c", "direction_is_clear_of_the_known_error": null, "field_that_turns_it_out_of_the_plane_T": 540, "spin_magnetisation_T": 0.22, "orbital_moments_μB": {"spins along c": {"W": -0.232, "F": 0.005}, "spins along a": {"W": -0.405, "F": -0.004}}}, "ground_state": {"method": "r²SCAN+U", "program": "dft", "energy_above_hull_meV_per_atom": 0, "magnetic_order": "ferromagnetic", "kind_of_order_is_decided_in_this_method": false}, "notes_on_the_results": {"notes": ["Its anisotropy is larger than any that has been measured without f electrons, so it is probably much too high.", "These values may be far off, even in sign, since it is an insulator whose W has 2 of one spin's d orbitals, and none of the other's, over 80% full.", "Spin–orbit coupling is added to the collinear state by second variation, and then self-consistently. In r²SCAN the spin moments within atomic spheres are W 0.95, F 0.04 μB. This calculation leaves out the U, so its moments and gap differ from the ground state's. Without spin–orbit coupling, and on a rough k-mesh, the gap is about 0.7 eV. With the coupling, the narrowest in the self-consistent runs is 0.55 eV.", "The spins come out lying in the plane at right angles to c. Along c they cost 31.04 meV per magnetic atom more, so K = −46.47 MJ/m³.", "In meV per magnetic atom, the energy along a less that along c is made of −30.99 from spin–orbit coupling in second variation, −0.05 from making it self-consistent and +0.00 from the dipolar fields between the atoms (without a sample's shape). Half the change in each element's spin–orbit energy is Mg +0.00, W −25.37, F −0.32. That splits what two elements cause together equally between them, and would add up to the first part if second order were exact.", "Orbital moments are means over a site's atoms, projected on orthogonalised (Löwdin) atomic orbitals, in second variation, and positive where parallel to the atom's spin.", "As a magnet it has no easy axis, and so no magnetic hardness.", "The dipolar part is summed over the spin density of the run without spin–orbit coupling. It leaves out each atom's field on itself, taking an atom to be all the points that lie nearest to it. With touching spheres as the atoms, it would be −0.01 meV per magnetic atom, in place of +0.00.", "In its projected form, r²SCAN sees the spin density only along the direction that is being tested, so a tilt of the spins away from that direction has no exchange field.", "The finest k-mesh has 1,568 points, with a smearing of 0.05 eV. The directions are compared by their free energies at that smearing. The PAW data and the cutoff, of 627 eV, are the defaults of the DFT code.", "The remaining notes are on the crystal's structure and ground state.", "The magnetic order is undecided, since the lowest states are too close to rank with confidence."]}, "run_times": {"this_property": ["r²SCAN single point, 2 runs (8 atoms, spin-polarised): 7 s (196 k-points) and 16 s (98 k-points) on 8 vCPUs (Intel Xeon).", "NumPy and SciPy, dipolar sum over the spin density: 7 s on 8 vCPUs (Intel Xeon).", "r²SCAN single point with force-theorem magnetic anisotropy, continued from the converged state (8 atoms, 196 k-points, 1,568-point k-mesh for the non-self-consistent bands, spin-polarised): 76 s on 8 vCPUs (Intel Xeon).", "r²SCAN+SOC single point, 2 runs (8 atoms, 1,568 k-points, non-collinear): 98 s to 6.9 min each on 8 vCPUs (Intel Xeon).", "r²SCAN+SOC single point, with a descent to any lower state, 2 runs (8 atoms, 1,568 k-points, non-collinear): 5.4 to 7.7 min each on 8 vCPUs (Intel Xeon).", "Together these used 3.1 vCPU-hours."]}}